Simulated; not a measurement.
{"formula": "ZrTi2CuN", "space_group": "P4/mmm", "property": "magnetic moments under pressure", "method": {"name": "r²SCAN, from cells of slightly less and more volume with the shape and atoms relaxed, at 0 K", "program": "dft", "known_error": "In our tests of r²SCAN on three strongly magnetic metals, the net moment's fall with pressure was within 12% of the measured one in two of them, but three times too small in YFe₂, and in 29 crystals whose d ln m/d ln V was 1 or more, another meta-GGA found no magnetic order in half, and typically differed by a factor of two in the rest."}, "caution": "The crystal's structure or ground state is in some doubt; see the notes after the results.", "values": {"log_moment_slope_with_log_volume": 2.43, "hydrostatic_bulk_modulus_GPa": 167}, "structure": {"cell": {"a": 4.068, "c": 4.432}, "sites": [["Zr", "1a", 0, 0, 0], ["Ti", "2e", 0, 0.5, 0.5], ["Cu", "1c", 0.5, 0.5, 0], ["N", "1b", 0, 0, 0.5]], "relaxed_in": "r²SCAN", "starting_structure": "a calculated one from the Alexandria database"}, "ground_state": {"method": "r²SCAN", "program": "dft", "energy_above_hull_meV_per_atom": 91, "magnetic_order": "antiferromagnetic"}, "notes_on_the_results": {"notes": ["With 2% less and more volume (steps of 0.02 in ln V), and the shape and atoms relaxed, in the same magnetic order, the pressure changes by +3.49 and −3.20 GPa, which is a bulk modulus of 167 GPa. Each 1% of volume changes a by 0.33% and c by 0.35%.", "The integral of the spin density's size, which is 0.24 μB per atom, changes by −4.59% when squeezed and by +5.15% when stretched, so d ln m/d ln V is 2.43.", "The remaining notes are on the crystal's structure and ground state.", "DFT often gives a metal weak moments that the real one lacks, so this one's may not be real."]}, "run_times": {"this_property": ["r²SCAN relaxation in a fixed cell, 5 runs (10 atoms, 576 k-points, spin-polarised, 1 step): 17 to 32 s each on 16 vCPUs (Intel Xeon), summing to 2.0 min."]}}